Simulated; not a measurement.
{"formula": "Sc(TeO3)F", "space_group": "Pnna", "property": "point defect", "of": {"defect": "Zr on Sc's site", "site": ["Sc", "4c", 0.25, 0, 0.1776]}, "method": {"name": "HSE06 supercell at one k-point, with the atoms held where r²SCAN left them after a search in PBEsol, and corrected for its size", "program": "VASP 6.6.1, with our DFT code for the band gap and the permittivities, and pydefect 0.10.1 for the correction"}, "notes": ["Where Zr has a partly filled d or f shell, its levels are less sure, since its structures and spins come from semilocal functionals, and a hybrid too can misplace such a shell.", "Each charge's spin was chosen at a k-point that splits degenerate levels, and in PBEsol unless another came close there, so a higher one may be the true one. Only the nearest neighbours are listed, so longer bonds may be left out.", "The remaining notes are on the crystal's structure and ground state.", "The gap in r²SCAN is typically 20 to 30% too narrow, by our tests."], "caution": "Some of these results are doubtful; see the notes after them.", "values": {"host_band_gap_eV": 4.59, "stable_charges": [1, -1], "transition_levels": [{"charges": "+1/-1", "above_valence_band_eV": 3.63, "below_conduction_band_eV": 0.96}]}, "structure": {"cell": {"a": 5.796, "b": 22.125, "c": 5.538}, "sites": [["Sc", "4c", 0.25, 0, 0.1776], ["Sc", "4d", 0.072, 0.25, 0.25], ["Te", "8e", 0.2067, 0.6076, 0.8046], ["O", "8e", 0.0455, 0.1606, 0.3508], ["O", "8e", 0.0561, 0.5505, 0.5948], ["O", "8e", 0.1367, 0.5608, 0.0749], ["F", "8e", 0.1849, 0.7315, 0.5019]], "relaxed_in": "r²SCAN", "starting_structure": "a measured one from the Crystallography Open Database"}, "ground_state": {"method": "r²SCAN", "program": "our DFT code", "energy_above_hull_meV_per_atom": 0, "magnetic_order": "none"}, "notes_on_the_results": {"notes": ["Charges from +1 to −1 were calculated, in a supercell of 192 atoms whose images lie 11.6 Å apart. There, at one mean-value k-point, away from Γ, VASP relaxed twelve defect structures with PBEsol, and then, with r²SCAN, the best at each charge that the defect held. A relaxation stops, often at its first step in the second functional, once it is predicted to gain under 4 meV more in the first or 8 meV in the second, and that gain is counted. One that runs out of steps may have up to 50 meV left. The size correction (after Kumagai and Oba) uses a static permittivity taken as 11.1 to 14.3 by axis. In our DFT code's perturbation theory with r²SCAN a polar vibration is too near zero in frequency to fix the permittivity, and that vibration is taken as real and very soft. Of two sites it is on the one that is lowest at a charge of +1, by 0.56 eV in PBEsol. Its other charges were started only there, and on another site its levels may differ.", "VASP then ran HSE06 on four of the defect's structures and on the perfect cell, with the atoms held. Those are the states that were stable in r²SCAN or might become so, with any other spin that lay lowest in PBEsol but that neither of the two could hold, and the hybrid hasn't tested any other charge. The valence-band top is the perfect cell's highest level, moved by r²SCAN's step from its k-point to the true top, and the gap of 4.6 eV is HSE06's by our DFT code. These values leave out spin–orbit coupling, which narrows the ground state's gap by 0.02 eV.", "As the Fermi level rises through the gap, the defect's charge goes from +1 to −1. (+1/−1) lies 3.63 eV above the valence-band top and 0.96 eV below the conduction-band bottom. It takes more than one electron at once (negative U), and there the charge 0 lies 0.25 eV higher.", "Counting from the valence-band top, the study from r²SCAN's energies, in the same gap, has (+1/0) at 3.27 eV; (0/−1) unsettled at 3.74 eV. That study's energy at a charge of 0 isn't plain r²SCAN's, whose self-interaction tends to spread a carrier. The trapped electron's energy is taken from its orbital, as calculated in the same structure without that carrier.", "At a charge of +1, it has 6 O at 2.03 to 2.17 Å, where Sc had 6 O at 2.03 to 2.19 Å. At a charge of −1, it has 6 O at 1.96 to 2.24 Å, where Sc had 6 O at 2.03 to 2.19 Å.", "With self-interaction taken out, the study in r²SCAN traps an electron 1.33 eV from the conduction-band bottom, at a charge of 0. Methods can differ by half an eV or more on such a carrier, even on one structure.", "HSE06 often makes so wide a gap too narrow, by a few tenths of an eV or, in the widest, by over 2 eV, so levels may lie further from one edge or both than is given, and one just inside the true gap may be missed."], "on_the_method": {"known_error": "Twenty donors' levels were 0.13 eV from measured ones on average, but the eight deeper than 0.1 eV were 0.3 off and the worst 1.2."}}, "run_times": {"this_property": ["Our DFT code, r²SCAN single point (48 atoms, 18 k-points): 24 s on 4 vCPUs (Intel Xeon).", "Our DFT code, HSE06 single point with band energies (48 atoms, 12 k-points, bands at 1 k-point): 3.4 min on 32 vCPUs (Intel Xeon).", "Our DFT code, r²SCAN single point with band energies (48 atoms, 30 k-points, bands at 4 k-points): 24 s on 16 vCPUs (Intel Xeon).", "Our DFT code, r²SCAN DFPT Γ-point phonons, permittivity and Born charges with their ground state (48 atoms, 18 k-points, further k-points of its own for the field's response): 3.6 min on 16 vCPUs (AMD EPYC).", "pydefect, finite-size charge corrections, 21 runs: 2 to 6 s each on 4 vCPUs, summing to 67 s.", "Its runs, timed or not, include those on the perfect crystal, and the semilocal search for the defect's structures."]}}